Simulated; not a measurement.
{"formula": "Zr4V2In3C3", "space_group": "C2/c", "property": "electric field gradients and quadrupole couplings", "method": {"name": "r²SCAN", "program": "dft", "known_error": "In our tests on 74 crystals, 83 quadrupole couplings of various elements lay typically 10% from the measured ones, and within 25% four times in five, though small ones can be far off."}, "notes": ["The gradients are for atoms at rest. Vzz is the tensor's principal value of largest size. A coupling is the size of eQVzz/h, for the isotope's tabulated quadrupole moment Q (Stone, IAEA, INDC(NDS)-0833, 2021). A site's number counts its element's sites in the structure's order.", "Spin–orbit coupling is left out, which can move the gradients at and beside In. In our tests it moved some heavy elements' by next to nothing, and Bi's in Bi₂Se₃ by over half."], "caution": "Some of these results are doubtful; see the notes after them.", "values": {"sites": {"Zr1": {"Vzz_1e21_V_per_m2": 4.31, "asymmetry": 0.27, "isotope": "91Zr", "quadrupole_coupling_size_MHz": 18.3, "highest_NQR_line_MHz": 5.43}, "Zr2": {"Vzz_1e21_V_per_m2": 4.26, "asymmetry": 0.28, "isotope": "91Zr", "quadrupole_coupling_size_MHz": 18.1, "highest_NQR_line_MHz": 5.36}, "V": {"Vzz_1e21_V_per_m2": 4.27, "asymmetry": 0.29, "isotope": "51V", "quadrupole_coupling_size_MHz": 5.36, "highest_NQR_line_MHz": 1.14}, "In1": {"Vzz_1e21_V_per_m2": -21.5, "asymmetry": 0.3, "Vzz_axis": "at 89° to its shortest bond (to In)", "isotope": "115In", "quadrupole_coupling_size_MHz": 402, "highest_NQR_line_MHz": 66.4}, "In2": {"Vzz_1e21_V_per_m2": -21.5, "asymmetry": 0.27, "Vzz_axis": "at 90° to its shortest bond (to In)", "isotope": "115In", "quadrupole_coupling_size_MHz": 402, "highest_NQR_line_MHz": 66.6}, "C1": {"Vzz_1e21_V_per_m2": -0.13, "asymmetry": 0.76}, "C2": {"Vzz_1e21_V_per_m2": 0.11, "asymmetry": 0.98}}}, "structure": {"cell": {"a": 9.733, "b": 5.623, "c": 14.87, "beta": 102.71}, "sites": [["Zr", "8f", 0.1132, 0.0785, 0.0869], ["Zr", "8f", 0.218, 0.0855, 0.413], ["V", "8f", 0.062, 0.4147, 0.9305], ["In", "4e", 0, 0.8876, 0.25], ["In", "8f", 0.153, 0.4295, 0.2482], ["C", "4c", 0.25, 0.25, 0], ["C", "8f", 0.0785, 0.2641, 0.5001]], "relaxed_in": "r²SCAN", "starting_structure": "a calculated one from the Open Quantum Materials Database"}, "ground_state": {"method": "r²SCAN", "program": "dft", "energy_above_hull_meV_per_atom": 51, "magnetic_order": "none"}, "notes_on_the_results": {"notes": ["By Löwdin's projections, In1's p orbital along the axis of Vzz holds 1.03 electrons, and the two across it 0.66 each on average; In2's p orbital along the axis of Vzz holds 1.03 electrons, and the two across it 0.65 each on average. These counts move charge from anions to cations, so they compare only between sites with like neighbours, and to about 0.03 electron. In our tests such counts followed large changes of a gradient, but not always those of about 10%.", "At Zr1, Zr2, V, C1 and C2, a coarser mesh of k-points may change the gradient by up to a quarter, or by 0.04 × 10²¹ V/m² where it is small.", "Where the asymmetry is near 1, Vzz's sign and axis say little."]}, "run_times": {"this_property": ["r²SCAN single point with electric field gradients, 2 runs (24 atoms): 34 s (243 k-points) and 46 s (540 k-points) on 16 vCPUs (Intel Xeon).", "r²SCAN single point (24 atoms, 243 k-points): 60 s on 16 vCPUs (Intel Xeon).", "Together these used 37 vCPU-minutes."]}}